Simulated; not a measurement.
{"formula": "TbZn12", "space_group": "I4/mmm", "property": "electric field gradients and quadrupole couplings", "method": {"name": "r²SCAN", "program": "our DFT code", "known_error": "In our tests on 74 crystals, 83 quadrupole couplings of various elements lay typically 10% from the measured ones, and within 25% four times in five, though small ones can be far off."}, "notes": ["The gradients are for atoms at rest. Vzz is the tensor's principal value of largest size. A coupling is the size of eQVzz/h, for the isotope's tabulated quadrupole moment Q (Stone, IAEA, INDC(NDS)-0833, 2021). A site's number counts its element's sites in the structure's order.", "In our tests on five metals of lanthanides with 4f in the core, each relaxed in both codes, our DFT code's and VASP's gradients at atoms other than the lanthanide and Pt differed by up to a quarter, and small ones and their asymmetries by more.", "Any hyperfine field from the 4f moments of Tb is left out.", "The remaining notes are on the crystal's structure and ground state.", "Tb is calculated as trivalent, with its 4f electrons held in the core, so their moment and levels are left out. Its PAW file is pslibrary's, regenerated with an added f projector that was set by agreement with VASP."], "caution": "Some of these results are doubtful; see the notes after them.", "values": {"sites": {"Tb": {"Vzz_1e21_V_per_m2": null}, "Zn1": {"Vzz_1e21_V_per_m2": 1.59, "asymmetry": 0.95, "Vzz_axis": "at right angles to c", "isotope": "67Zn", "quadrupole_coupling_size_MHz": 4.69, "highest_NQR_line_MHz": 1.25}, "Zn2": {"Vzz_1e21_V_per_m2": -3.63, "asymmetry": 0.79, "Vzz_axis": "at right angles to c (towards a neighbouring Zn)", "isotope": "67Zn", "quadrupole_coupling_size_MHz": 10.7, "highest_NQR_line_MHz": 2.94}, "Zn3": {"Vzz_1e21_V_per_m2": 1.89, "asymmetry": 0.25, "Vzz_axis": "at right angles to c", "isotope": "67Zn", "quadrupole_coupling_size_MHz": 5.59, "highest_NQR_line_MHz": 1.66}}}, "structure": {"cell": {"a": 8.756, "c": 5.117}, "sites": [["Tb", "2a", 0, 0, 0], ["Zn", "8f", 0.25, 0.25, 0.25], ["Zn", "8i", 0.3546, 0, 0], ["Zn", "8j", 0.2818, 0.5, 0]], "relaxed_in": "r²SCAN", "starting_structure": "a calculated one from the Materials Project"}, "ground_state": {"method": "r²SCAN", "program": "our DFT code", "energy_above_hull_meV_per_atom": 0, "magnetic_order_without_4f_moments": "none"}, "notes_on_the_results": {"notes": ["In 10²¹ V/m², Vzz comes out as +1.2 (asymmetry 0.00) at Tb. That isn't given as a value, since the 4f electrons are frozen as a round shell, which leaves out their own gradient.", "At Zn1, a coarser mesh of k-points changes the gradient by 6%.", "At Zn3, a coarser mesh of k-points changes the gradient by 9%.", "Where the asymmetry is near 1, Vzz's sign and axis say little."]}, "run_times": {"this_property": ["Our DFT code, r²SCAN single point with electric field gradients (13 atoms, 1,215 k-points): 17 s on 16 vCPUs (AMD EPYC).", "Our DFT code, r²SCAN single point with electric field gradients (13 atoms, 500 k-points): 24 s on 4 vCPUs (AMD EPYC).", "Together these used 6.1 vCPU-minutes."]}}